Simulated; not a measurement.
{"title": "A matched pair for the selective deposition of Ru: Ru(tmm)(CO)₃, with EtOH as the inhibitor, on TiN(100) and on SiO₂", "precursor": "Ru(tmm)(CO)₃ [tricarbonyl(trimethylenemethane)ruthenium]", "inhibitor": "EtOH [ethanol]", "co-reactant": "H₂ [hydrogen]", "series": ["Selective deposition: Ru(tmm)(CO)₃ [tricarbonyl(trimethylenemethane)ruthenium], after EtOH [ethanol], on two surfaces. The first is each member in turn, and the second is amorphous SiO₂ with 4.1 OH per nm²", "Selective deposition: each precursor, after EtOH [ethanol], on two surfaces. The first is bare TiN(100), and the second is amorphous SiO₂ with 4.1 OH per nm²", "Selective deposition: Ru(tmm)(CO)₃ [tricarbonyl(trimethylenemethane)ruthenium], after each inhibitor, on two surfaces. The first is bare TiN(100), and the second is amorphous SiO₂ with 4.1 OH per nm²"], "method": "Plane-wave PAW DFT, on periodic slabs. Learned potentials quenched any glass and proposed the poses and paths, and r²SCAN+rVV10 refined the lowest, so it gives the structures, bond lengths and charges. The other functionals' energies are single points on those structures, with hybrids only where the slab has a gap. A lower pose or path may exist, and only a few sorts of first reaction were searched. On a layer those were up to three sorts at what is left of the surface, and one attack on the inhibitor.", "known_errors": "Such calculations failed our test of whether they predict a measured selectivity. A kinetic rule, which we fixed beforehand, turned their energies into a call of growth on one surface, on the other, or with no selectivity. It was right for 22 of 50 published cases (44%), where always saying “no selectivity” is right for 25. Of the 25 selective cases it got 6 and had 3 backwards, and it called 9 of the other 25 selective. Where all the functionals agreed it was right for 19 of 38. On 24 further cases it got 11, as does that same guess. This tests the slabs, the energies and that rule together, and says nothing of any one energy's accuracy. The simpler comparisons of rates that are given here weren't tested themselves, and neither they nor the methods' agreement should be read as a forecast of whether or where a film grows. Each surface is one small, ideal patch, which is taken to stay as it is. A rate is that of the most reactive site that was found, however scarce, so a face with few such sites can seem as reactive as one with many. Steps, grain boundaries, dirt, later reactions, the precursor's decomposition in the gas and the growth of nuclei are left out, so a ratio of first steps' rates isn't a film's selectivity. This method's transition states missed our check against measurements: r²SCAN+rVV10 put 18 of 19, mostly of small molecules on silicon and metals, lower against the gas than experiments do, and was off by 0.38 eV on average (76% of their mean size, or 3.7 decades in a rate at 250 °C), and rev-vdW-DF2 by 0.30 eV (59%). A second check judged r²SCAN+rVV10's mean errors by pass marks that we fixed beforehand. Its measurements are mostly of small molecules, and its desorptions mostly of weakly bound ones, near 200 K. The 55 free-energy barriers to desorption from metals were 22% off, mostly too high, which passes, but is no better than guessing one value for all (rev-vdW-DF2 was 30% off, mostly too low, and misses). Without Au and Ag r²SCAN+rVV10's error is 32%, which would miss. The 31 on bare oxides and graphite were 18% off, which passes (rev-vdW-DF2 was 29% off, and misses). The 20 prefactors of desorption were 1.5 decades off, mostly too high, which only just passes, but is no better than guessing one value for all. The 16 free-energy barriers to a first reaction on metals were 26% off, mostly too low, which misses (rev-vdW-DF2 was 26% off, mostly too low, and misses). The 14 free-energy barriers to a layer's decomposition on metals were 51% off, mostly too high, which misses, and is no better than guessing one value for all (rev-vdW-DF2 was 50% off, and misses). The worst was four times too high, in a perfect layer that left its fragments no free site, and 3 more layers gave no value. The 10 chances that a precursor reacts at a collision were 4.2 decades off, too high in 8, which misses, and is no better than guessing one value for all (rev-vdW-DF2 was 4.0 decades off, too high in 8, and misses). About half of those references are our estimates from the dose that saturates a face, whereas the calculation is for its best site. The 12 chances that H₂ or CH₄ reacts at a collision with a metal were 1.6 decades off, too high in 12, which passes (rev-vdW-DF2 was 1.0 decades off, too high in 10, and passes). The 43 full layers' densities were 27% off, which misses. On metals the outcome was right for 42 of 43 molecules that react on heating, and 18 of 27 that leave whole, which misses. Another 5 of its slowest cases hadn't ended. No rate was checked for a precursor of Mo, Ru or Hf, on a native oxide, or for any precursor on a layer. The SiO₂ slab isn't in its lowest form. The values here count from the slab as it was prepared, unless they say otherwise.", "definitions": "Energies are electronic ones, in eV, with no zero-point term. A binding energy, a top and a reaction energy count from the surface and the molecule apart, and are negative where they lie lower. A reaction's top is its highest saddle, or what stands in for one, and its products may lie higher still. Its barrier is that top above the whole molecule's bound state, as it's given. No barrier was searched between that state and the gas or a path's start, so the desorption barrier is taken as the binding's size. A reaction's values are those of the site where its path was followed, and its product may lie lower at another. A table of the fastest reaction's rates takes each method's own fastest at each temperature. But on a layer each reaction's way in from the gas was followed too, and gives the top where it's the harder step. A layer's loss counts from the intact layer, with any co-reactant apart. It's that of one of the better-held molecules, so a weaker one may go sooner, and the last ones later. A method that has no value for it is given r²SCAN+rVV10's in the fates. Those and the uptakes are a freshly dosed layer's, before any co-reactant. A star marks what is bound to the surface, and ·H a molecule or ligand that has taken up a hydrogen.", "rates": {"about": "Rates are by transition-state theory, from each named method's energies on r²SCAN+rVV10's structures, with a value for each temperature. The spread is the range of the methods' logarithms. rev-vdW-DF2 and optB88-vdW are close kin, so their agreement shows little. Gases are ideal, with their translation, rigid rotation, symmetry number and spin. Calculated vibrations are r²SCAN+rVV10's harmonic ones, of the whole molecule and of the surface's light atoms that it engages. A small imaginary one counts as real, and any under 50 cm⁻¹ is raised to that. Estimated vibrations come from a rule of ours, which turns a gas's rigid motions into soft vibrations and is fitted to calculated ones, so their prefactors are only typical ones. On 919 calculated states, most of them outside that fit, it misses the free energy's thermal part by 12% on average (about 13-fold in a rate at 280 °C), and by far more with bulky ligands, so it's shifted to match a like calculated state where there is one. For a bulky precursor that is bonded or reacting on an insulator's layer, that shift instead comes from fits of ours to how tightly its structure is held, made on about 4,000 calculated states. With each face left out in turn, they miss those states' thermal part by 5% on average (about threefold in a rate at 250 °C). They're less sure in the most crowded states, and at a top that is no saddle. On a conductor's layer the same fits are used, and are less sure, since they were made on insulators. They're corrected there by half of their mean miss on the clean face, for that precursor or else for others. Every site is taken to cover 0.2 nm², to match the calculated one, to ignore its neighbours and to trap each molecule that strikes it while it's empty. Desorption follows from that by detailed balance. “At once” marks a constant over kT/h, about 10¹³ s⁻¹, where this theory fails and no spread is given. A reaction's rate is how fast an unreacted site is converted for good, if that were its only reaction. A product can fall back until its by-product leaves, or until a further step uses it up, which is assumed to take a second. Only the time that a site spends unreacted is counted, so a rate can exceed that step's. A layer's group that leaves as a molecule counts as lost only once it's in the gas. An H atom that splits off an arriving molecule on a metal is assumed not to return. The rate includes the wait for a molecule, so it can't exceed the collisions, and methods that all reach that limit may still differ on the barrier. Tunnelling, other conformers and a weakly bound molecule's free gliding are left out, so the spread isn't the whole error. These are single steps on an ideal face, and not rates of growth.", "celsius": [150, 250, 350], "pressures_Pa": {"precursor": 10, "inhibitor": 100, "co-reactant": 100}}, "surfaces": {"TiN(100)": {"is": "bare TiN(100)", "work_function_eV": {"r²SCAN+rVV10": 2.79}}, "SiO₂": {"is": "amorphous SiO₂ with 4.1 OH per nm²", "note": "This is one patch of 1.5 nm² of one glass, whose sites differ from each other and from other patches'. It has strained small rings, and hollows about 5 Å deep.", "its_form_here": "These are the values of another form of the surface, 0.02 eV below the prepared one in r²SCAN+rVV10, to which it relaxed once a molecule was taken off.", "slab's_band_edges_from_the_vacuum_eV": {"r²SCAN+rVV10": {"highest_filled": -7.92, "lowest_empty": -1.73}, "HSE06-D3(BJ)": {"highest_filled": -8.86, "lowest_empty": -1.55}}}}, "precursor_on_the_clean_surfaces": {"TiN(100)": {"cell": "1.16 nm², 104 atoms before the gas, 3×3 k-points and 540 eV", "whole_molecule": {"held_by": "2 bonds between its C and the face's Ti and 3 bonds between its O and the face's Ti", "shortest_distances_Å": {"its C to the face's Ti": 2.13, "its O to the face's Ti": 2.13}, "its_most_stretched_bond": "C–O, by 8%", "bader_charge_of_the_bound_molecule_e": -1.15, "binding_energy_eV": {"r²SCAN+rVV10": -1.53, "rev-vdW-DF2": -1.04, "optB88-vdW": -1.26, "spread": "0.49 eV (32%)"}, "vibrations": "calculated", "desorption": {"log10_prefactor_per_second_at_250_C": 19.3, "log10_rate_constant_per_second": {"r²SCAN+rVV10": [1.7, 5.1, 7.4], "rev-vdW-DF2": [7.6, 9.9, 11.4], "optB88-vdW": [5.0, 7.8, 9.6], "spread": [5.9, 4.8, 4.0]}}}, "fastest_reaction_by_r²SCAN+rVV10_at_250_C": {"equation": "Ru(tmm)(CO)₃ → Ru(tmm)(CO)₂* + CO*", "doubts": ["Some of these results are doubtful; see the notes after them."], "sort": "scission of its Ru–CO bond", "lengths_at_its_top_Å": {"Ru–C, parting": 2.74}, "bader_charge_of_the_gas's_atoms_at_its_end_e": -1.15, "barrier_eV": {"r²SCAN+rVV10": 0.76, "rev-vdW-DF2": 0.74, "optB88-vdW": 0.69, "spread": "0.07 eV (9%)"}, "top_eV": {"r²SCAN+rVV10": -0.77, "rev-vdW-DF2": -0.3, "optB88-vdW": -0.57, "spread": "0.47 eV (61%)"}, "reaction_energy_eV": {"r²SCAN+rVV10": -1.75, "rev-vdW-DF2": -1.32, "optB88-vdW": -1.57, "spread": "0.43 eV (25%)"}, "vibrations": "calculated", "log10_prefactor_per_second_at_250_C": 13.1, "notes_on_the_results": {"doubts": ["By r²SCAN+rVV10 at 250 °C its product mostly falls back, so its rate rests on the assumed further step, and would be higher if that is quicker, as when its parts move apart on the metal or one of them desorbs.", "Its reaction energy is that of a lower form of the product, to which no way was calculated."]}}, "other_reactions": [{"equation": "Ru(tmm)(CO)₃ → RuC₇H₆O₃*, with new covalent bonds", "r²SCAN+rVV10": {"reaction_energy_eV": -1.32}, "notes_on_the_results": {"doubts": ["At 250 °C its product mostly falls back."]}}, {"equation": "Ru(tmm)(CO)₃ → C₇H₅O₃Ru* + H*, by C–H scission, with the H going to the face's N", "r²SCAN+rVV10": {"top_eV": 0.39, "reaction_energy_eV": 0.11}, "notes_on_the_results": {"doubts": ["At 250 °C its product mostly falls back."]}}]}, "SiO₂": {"cell": "1.45 nm², 101 atoms before the gas, 1×1 k-points and 540 eV", "whole_molecule": {"held_by": "1 hydrogen bond between its O and the face's H", "shortest_distances_Å": {"its O to the face's H": 2.04}, "bader_charge_of_the_bound_molecule_e": 0.04, "binding_energy_eV": {"r²SCAN+rVV10": -0.86, "rev-vdW-DF2": -0.73, "optB88-vdW": -1.06, "HSE06-D3(BJ)": -0.93, "ωB97M-V": -0.89, "spread": "0.33 eV (38%)"}, "vibrations": "calculated", "desorption": {"log10_prefactor_per_second_at_250_C": 17.6, "log10_rate_constant_per_second": {"r²SCAN+rVV10": [8.8, 10.5, 11.6], "rev-vdW-DF2": [10.3, 11.7, 12.7], "optB88-vdW": [6.3, 8.5, 9.9], "HSE06-D3(BJ)": [7.9, 9.8, 11.0], "ωB97M-V": [8.4, 10.2, 11.4], "spread": [4.0, 3.2, 2.8]}}}, "fastest_reaction_by_r²SCAN+rVV10_at_250_C": {"equation": "O–H* + Ru(tmm)(CO)₃ → O–Ru(CO)₃(tmm·H)*", "doubts": ["Some of these results are doubtful; see the notes after them."], "sort": "addition of the face's O–H to its tmm ligand and its Ru", "lengths_at_its_top_Å": {"O–H, parting": 1.51, "H–C, forming": 1.3, "Ru–O, forming": 3.41}, "bader_charge_of_the_gas's_atoms_at_its_end_e": 0.73, "barrier_eV": {"r²SCAN+rVV10": 1.03, "rev-vdW-DF2": 0.96, "optB88-vdW": 0.96, "HSE06-D3(BJ)": 1.05, "ωB97M-V": 1.02, "spread": "0.09 eV (9%)"}, "top_eV": {"r²SCAN+rVV10": 0.17, "rev-vdW-DF2": 0.24, "optB88-vdW": -0.1, "HSE06-D3(BJ)": 0.12, "ωB97M-V": 0.13, "spread": "0.34 eV (200%)"}, "reaction_energy_eV": {"r²SCAN+rVV10": -1.23, "rev-vdW-DF2": -1.05, "optB88-vdW": -1.39, "HSE06-D3(BJ)": -1.19, "ωB97M-V": -1.33, "spread": "0.34 eV (28%)"}, "vibrations": "calculated", "log10_prefactor_per_second_at_250_C": 12.0, "notes_on_the_results": {"doubts": ["By r²SCAN+rVV10 at 250 °C its product mostly falls back, so its rate rests on the assumed further step, and would be higher if that is quicker.", "Its reaction energy is that of a lower form of the product, to which no way was calculated."]}}, "other_reactions": [{"equation": "Ru(tmm)(CO)₃ → Ru(tmm)(CO)₂* + CO", "doubts": ["Some of these results are doubtful; see the notes after them."], "r²SCAN+rVV10": {"reaction_energy_with_the_by_product_in_the_gas_eV": 0.93}, "notes_on_the_results": {"doubts": ["Its saddle is very loose, or another motion's."]}}]}}, "inhibitor_on_the_clean_surfaces": {"TiN(100)": {"cell": "1.16 nm², 104 atoms before the gas, 3×3 k-points and 540 eV", "whole_molecule": {"held_by": "1 bond between its O and the face's Ti and 1 hydrogen bond between its H and the face's N", "shortest_distances_Å": {"its O to the face's Ti": 2.28, "its H to the face's N": 2.18}, "bader_charge_of_the_bound_molecule_e": -0.03, "binding_energy_eV": {"r²SCAN+rVV10": -0.9, "rev-vdW-DF2": -0.77, "optB88-vdW": -0.86, "spread": "0.13 eV (14%)"}, "vibrations": "calculated", "desorption": {"log10_prefactor_per_second_at_250_C": 16.7, "log10_rate_constant_per_second": {"r²SCAN+rVV10": [7.2, 9.0, 10.2], "rev-vdW-DF2": [8.7, 10.2, 11.2], "optB88-vdW": [7.6, 9.4, 10.5], "spread": [1.5, 1.2, 1.0]}}}, "fastest_reaction_by_r²SCAN+rVV10_at_250_C": {"equation": "EtOH → OEt* + H*, by O–H scission, with the H going to the face's N", "doubts": ["Some of these results are doubtful; see the notes after them."], "sort": "scission of its O–H bond at the face's N", "lengths_at_its_top_Å": {"O–H, parting": 1.27, "H–N, forming": 1.26}, "bader_charge_of_the_gas's_atoms_at_its_end_e": -0.27, "barrier_eV": {"r²SCAN+rVV10": 0.35, "rev-vdW-DF2": 0.37, "optB88-vdW": 0.4, "spread": "0.05 eV (14%)"}, "vibrations": "calculated", "log10_prefactor_per_second_at_250_C": 12.6, "notes_on_the_results": {"doubts": ["By r²SCAN+rVV10 at 250 °C its H could return within a second, so its rate holds only if that H is carried off."]}}, "other_reactions": [{"equation": "EtOH → C₂H₅O* + H*, by C–H scission, with the H going to the face's N", "notes_on_the_results": {"doubts": ["At 250 °C its product mostly falls back."]}}, {"equation": "EtOH → C₂H₅O* + H*, by C–H scission, on the face's metal atoms"}]}, "SiO₂": {"cell": "1.45 nm², 101 atoms before the gas, 1×1 k-points and 540 eV", "whole_molecule": {"held_by": "1 hydrogen bond between its O and the face's H and 1 hydrogen bond between its H and the face's O", "shortest_distances_Å": {"its O to the face's H": 1.59, "its H to the face's O": 1.91}, "bader_charge_of_the_bound_molecule_e": 0.04, "binding_energy_eV": {"r²SCAN+rVV10": -1.0, "rev-vdW-DF2": -0.98, "optB88-vdW": -1.11, "HSE06-D3(BJ)": -1.01, "ωB97M-V": -0.96, "spread": "0.15 eV (15%)"}, "vibrations": "calculated", "desorption": {"log10_prefactor_per_second_at_250_C": 17.0, "log10_rate_constant_per_second": {"r²SCAN+rVV10": [6.3, 8.3, 9.7], "rev-vdW-DF2": [6.5, 8.5, 9.9], "optB88-vdW": [5.0, 7.3, 8.8], "HSE06-D3(BJ)": [6.1, 8.2, 9.6], "ωB97M-V": [6.7, 8.7, 10.0], "spread": [1.7, 1.4, 1.2]}}}, "fastest_reaction_by_r²SCAN+rVV10_at_250_C": {"equation": "OH* + EtOH → OEt* + H₂O", "doubts": ["Some of these results are doubtful; see the notes after them."], "sort": "condensation of its O–H with the face's O–H group", "lengths_at_its_top_Å": {"O–H, parting": 1.16, "Si–O, forming": 1.79, "H–O, forming": 1.18}, "barrier_eV": {"r²SCAN+rVV10": 1.32, "rev-vdW-DF2": 1.33, "optB88-vdW": 1.42, "HSE06-D3(BJ)": 1.5, "ωB97M-V": 1.47, "spread": "0.18 eV (14%)"}, "reaction_energy_with_the_by_product_in_the_gas_eV": {"r²SCAN+rVV10": -0.16, "rev-vdW-DF2": -0.16, "optB88-vdW": -0.21, "HSE06-D3(BJ)": -0.16, "ωB97M-V": -0.19, "spread": "0.05 eV (31%)"}, "desorption_barrier_of_the_by_product_eV": "The products lie under 0.1 eV higher apart than where the path ended, which may be a strained state.", "vibrations": "calculated", "log10_prefactor_per_second_at_250_C": 11.5, "notes_on_the_results": {"doubts": ["A stretch of its way has no located saddle, and a higher one may lie there.", "One of its bonds parts where no saddle was located, so its saddle is that of another stage."]}}, "other_reactions": [{"equation": "EtOH → OEt* + H*, by O–H scission, opening one of the face's Si–O bonds", "notes_on_the_results": {"doubts": ["At 250 °C its product mostly falls back.", "A path with a saddle 0.37 eV lower was passed over, for its poorer product or its other stages."]}}]}}, "inhibitor_layers": {"TiN(100)": {"form": "a layer of C₂H₅O from EtOH, held by O–Ti bonds (EtOH → C₂H₅O* + ½ H₂)", "molecules_in_the_cell": 12, "molecules_per_nm2": 6.7, "bonds_to_the_face": {"O–Ti": {"for_each_molecule": 1.0, "mean_Å": 1.82}}, "share_of_the_face_hidden_from_above": 0.98, "widest_opening_from_above_Å": 0.5, "widest_opening_with_one_missing_Å": 2.6, "energy_of_adding_the_first_eV": {"r²SCAN+rVV10": -1.43, "rev-vdW-DF2": -1.22, "optB88-vdW": -1.38, "spread": "0.21 eV (15%)"}, "loss_by_heat": {"equation": "C₂H₅O* → C₂H₅* + O*", "doubts": ["Some of these results are doubtful; see the notes after them."], "top_eV": {"r²SCAN+rVV10": 1.98, "rev-vdW-DF2": 2.0, "optB88-vdW": 1.9, "spread": "0.10 eV (5%)"}, "reaction_energy_eV": {"r²SCAN+rVV10": 0.72, "rev-vdW-DF2": 0.97, "optB88-vdW": 0.84, "spread": "0.25 eV (35%)"}, "vibrations": "calculated and estimated", "log10_rate_of_crossing_its_top_per_molecule_per_second": {"r²SCAN+rVV10": [-9.0, -4.7, -1.7], "rev-vdW-DF2": [-9.2, -4.8, -1.8], "optB88-vdW": [-8.1, -3.9, -1.1], "spread": [1.1, 0.9, 0.7]}, "notes_on_the_results": {"doubts": ["By r²SCAN+rVV10 at 250 °C its product mostly falls back, so its rate of crossing is an upper limit on its decomposing by this path.", "In C₂H₅O* → C₂H₅* + O* nothing was followed to the gas. Its products lie where the path ended, which may be far above their lowest places. So the molecule may decompose nearly as fast as it crosses that top."]}}, "loss_by_H₂": {"equation": "C₂H₅O* + H₂ → EtOH + H*", "top_eV": {"r²SCAN+rVV10": 0.44, "rev-vdW-DF2": 0.51, "optB88-vdW": 0.56, "spread": "0.12 eV (27%)"}, "note": "In r²SCAN+rVV10 its top is crossed far faster than this, and the rate is set by the escape of what leaves.", "reaction_energy_with_the_by_product_adsorbed_eV": {"r²SCAN+rVV10": 0.4, "rev-vdW-DF2": 0.48, "optB88-vdW": 0.53, "spread": "0.13 eV (32%)"}, "reaction_energy_with_the_by_product_in_the_gas_eV": {"r²SCAN+rVV10": 2.13, "rev-vdW-DF2": 2.01, "optB88-vdW": 2.23, "spread": "0.22 eV (10%)"}, "vibrations": "calculated", "log10_rate_per_molecule_per_second": {"rev-vdW-DF2": [-15.9, -11.3, -8.1], "optB88-vdW": [-18.5, -13.4, -9.9]}}}, "SiO₂": {"form": "a layer of C₂H₅O from EtOH, held by O–Si bonds, in place of some of the face's OH (EtOH + OH* → C₂H₅O* + H₂O)", "molecules_in_the_cell": 5, "molecules_per_nm2": 3.4, "height_Å": 2.1, "bonds_to_the_face": {"O–Si": {"for_each_molecule": 1.0, "mean_Å": 1.61}}, "hydrogen_bonds": {"the face's O–H to its O": {"for_each_molecule": 0.2, "mean_Å": 2.04}}, "share_of_the_face_hidden_from_above": 0.62, "widest_opening_from_above_Å": 4.2, "widest_opening_with_one_missing_Å": 4.8, "face's_protons_left_in_the_cell": {"O–H": 1}, "energy_of_adding_the_first_eV": {"r²SCAN+rVV10": -0.2, "rev-vdW-DF2": -0.21, "optB88-vdW": -0.29, "HSE06-D3(BJ)": -0.23, "ωB97M-V": -0.24, "spread": "0.09 eV (45%)"}, "loss_by_heat": {"equation": "C₂H₅O* + H* → EtOH", "doubts": ["Some of these results are doubtful; see the notes after them."], "top_eV": {"rev-vdW-DF2": 1.51, "optB88-vdW": 1.58, "HSE06-D3(BJ)": 1.62, "ωB97M-V": 1.69}, "reaction_energy_with_the_by_product_in_the_gas_eV": {"r²SCAN+rVV10": 2.22, "rev-vdW-DF2": 2.04, "optB88-vdW": 2.22, "HSE06-D3(BJ)": 2.13, "ωB97M-V": 2.23, "spread": "0.19 eV (9%)"}, "vibrations": "calculated", "log10_rate_per_molecule_per_second": {"r²SCAN+rVV10": [-8.2, -3.4, -0.4], "rev-vdW-DF2": [-6.0, -1.8, 0.8], "optB88-vdW": [-8.2, -3.4, -0.2], "HSE06-D3(BJ)": [-7.1, -2.7, 0.0], "ωB97M-V": [-8.3, -3.6, -0.7], "spread": [2.3, 1.8, 1.5]}, "notes_on_the_results": {"doubts": ["Another proposed path, which might be lower, came to nothing in DFT.", "The step C₂H₅O* + H* → EtOH uses up a cell's 1 remaining acidic H, so by itself it can take at most 1 of its 5 molecules, and only thins the layer."]}}, "loss_by_H₂": {"equation": "C₂H₅O* + H₂ → EtOH + H*", "doubts": ["Some of these results are doubtful; see the notes after them."], "top_eV": {"r²SCAN+rVV10": 2.14, "rev-vdW-DF2": 2.09, "optB88-vdW": 2.14, "HSE06-D3(BJ)": 2.12, "ωB97M-V": 2.24, "spread": "0.15 eV (7%)"}, "reaction_energy_with_the_by_product_in_the_gas_eV": {"r²SCAN+rVV10": 1.33, "rev-vdW-DF2": 1.22, "optB88-vdW": 1.37, "HSE06-D3(BJ)": 1.21, "ωB97M-V": 1.31, "spread": "0.16 eV (12%)"}, "vibrations": "calculated", "log10_rate_per_molecule_per_second": {"r²SCAN+rVV10": [-22.4, -17.4, -14.0], "rev-vdW-DF2": [-21.8, -16.9, -13.6], "optB88-vdW": [-22.5, -17.4, -14.0], "HSE06-D3(BJ)": [-22.2, -17.2, -13.8], "ωB97M-V": [-23.6, -18.4, -14.8], "spread": [1.8, 1.5, 1.2]}, "notes_on_the_results": {"doubts": ["One of its bonds parts where no saddle was located, so its saddle is that of another stage."]}}, "notes_on_the_results": {"doubts": ["By r²SCAN+rVV10 this form wouldn't be taken up in 100 s at 100 Pa and then stay for a second, between 100 and 300 °C, so the layer may not form."]}}}, "precursor_on_a_full_layer": {"TiN(100)": {"cell": "1.78 nm², with 256 atoms in the slab and its layer, 2×2 k-points and a cutoff of 540 eV", "not_searched": ["The clean face's reaction Ru(tmm)(CO)₃ → C₇H₅O₃Ru* + H*, by C–H scission, with the H going to the face's N wasn't searched here.", "The clean face's reaction Ru(tmm)(CO)₃ → RuC₇H₆O₃*, with new covalent bonds wasn't searched here."], "whole_molecule": {"held_by": "no bond or hydrogen bond, going by distances", "shortest_distances_Å": {"its H to an inhibitor's H": 2.25}, "height_of_its_Ru_above_the_undisturbed_layer's_highest_heavy_atom_Å": 3.6, "bader_charge_of_the_bound_molecule_e": -0.01, "binding_energy_eV": {"r²SCAN+rVV10": -0.41, "rev-vdW-DF2": -0.35, "optB88-vdW": -0.53, "spread": "0.18 eV (44%)"}, "vibrations": "estimated", "desorption": {"log10_rate_constant_per_second": {"r²SCAN+rVV10": ["at once", "at once", "at once"], "rev-vdW-DF2": ["at once", "at once", "at once"], "optB88-vdW": [12.6, "at once", "at once"]}}}, "fastest_reaction_by_r²SCAN+rVV10_at_250_C": {"equation": "Ru(tmm)(CO)₃ → Ru(tmm)(CO)₂* + CO*", "doubts": ["Some of these results are doubtful; see the notes after them."], "sort": "scission of its Ru–CO bond", "lengths_at_its_top_Å": {"Ru–C, parting": 3.09}, "barrier_eV": {"r²SCAN+rVV10": 2.38, "rev-vdW-DF2": 2.51, "optB88-vdW": 2.37, "spread": "0.14 eV (6%)"}, "top_eV": {"r²SCAN+rVV10": 1.98, "rev-vdW-DF2": 2.16, "optB88-vdW": 1.84, "spread": "0.32 eV (16%)"}, "reaction_energy_eV": {"r²SCAN+rVV10": 0.85, "rev-vdW-DF2": 1.05, "optB88-vdW": 0.76, "spread": "0.29 eV (34%)"}, "vibrations": "estimated", "log10_prefactor_per_second_at_250_C": 12.8, "notes_on_the_results": {"doubts": ["By r²SCAN+rVV10 at 250 °C its product mostly falls back, so its rate rests on the assumed further step, and would be higher if that is quicker."]}}}, "SiO₂": "It wasn't calculated, since this layer isn't shown to stay at any of these temperatures, by any of the methods."}, "precursor_on_a_layer_with_one_molecule_missing": {"TiN(100)": {"cell": "1.78 nm², with 248 atoms in the slab and its layer, 2×2 k-points and a cutoff of 540 eV", "not_searched": ["The clean face's reaction Ru(tmm)(CO)₃ → C₇H₅O₃Ru* + H*, by C–H scission, with the H going to the face's N wasn't searched here.", "The clean face's reaction Ru(tmm)(CO)₃ → RuC₇H₆O₃*, with new covalent bonds wasn't searched here."], "whole_molecule": {"held_by": "no bond or hydrogen bond, going by distances", "shortest_distances_Å": {"its C to an inhibitor's H": 2.79}, "height_of_its_Ru_above_the_undisturbed_layer's_highest_heavy_atom_Å": 2.4, "bader_charge_of_the_bound_molecule_e": -0.01, "binding_energy_eV": {"r²SCAN+rVV10": -0.6, "rev-vdW-DF2": -0.5, "optB88-vdW": -0.75, "spread": "0.25 eV (42%)"}, "vibrations": "estimated", "desorption": {"log10_prefactor_per_second_at_250_C": 17.6, "log10_rate_constant_per_second": {"r²SCAN+rVV10": [11.7, 12.9, "at once"], "rev-vdW-DF2": ["at once", "at once", "at once"], "optB88-vdW": [9.9, 11.4, 12.4]}}}, "fastest_reaction_by_r²SCAN+rVV10_at_250_C": {"equation": "Ru(tmm)(CO)₃ → Ru(tmm)(CO)₂* + CO*", "doubts": ["Some of these results are doubtful; see the notes after them."], "sort": "scission of its Ru–CO bond", "lengths_at_its_top_Å": {"Ru–C, parting": 2.65}, "barrier_eV": {"r²SCAN+rVV10": 1.57, "rev-vdW-DF2": 1.97, "optB88-vdW": 1.8, "spread": "0.40 eV (25%)"}, "reaction_energy_eV": {"r²SCAN+rVV10": 0.8, "rev-vdW-DF2": 1.3, "optB88-vdW": 0.87, "spread": "0.50 eV (62%)"}, "vibrations": "estimated", "log10_prefactor_per_second_at_250_C": 11.0, "notes_on_the_results": {"doubts": ["By r²SCAN+rVV10 at 250 °C its product mostly falls back, so its rate rests on the assumed further step, and would be higher if that is quicker, as when its parts move apart on the metal or one of them desorbs."]}}, "log10_rate_of_the_fastest_reaction_per_site_per_second": {"r²SCAN+rVV10": [-25.7, -23.7, -22.4], "rev-vdW-DF2": [-31.6, -28.5, -26.4], "optB88-vdW": [-26.5, -24.4, -22.9], "spread": [5.9, 4.8, 4.0]}}, "SiO₂": "It wasn't calculated, since this layer isn't shown to stay at any of these temperatures, by any of the methods."}, "comparison": {"about": "These are calculated steps on ideal slabs, and no forecast of whether or where a film grows, even where the methods agree. A rule that we built on such steps called 22 of 50 published cases of selective deposition rightly (44%), where always saying “no selectivity” gets 25. What follows comes from the same states as the rates above. The precursor's uptake is how often an empty site gains it for at least a second. Where the bound molecule stays that long, every collision is assumed to count, less any that a calculated saddle before that state turns back. Otherwise it's the collisions times the chance of its likeliest reaction that leaves its central atom there. It has a range where a product can fall back or carry that atom off, or where the whole molecule, if it ignored its neighbours, would fill most sites but leaves within a second, as the further step that uses that state up takes a second or no time. Where r²SCAN+rVV10 has a by-product leave within that second, its calculated exit is the further step, and gives no range. By our own criterion the inhibitor stays where a lone molecule takes the layer's form within 100 s at 100 Pa, and then can't return to the gas within a second. A form that loses an H to a metal, or an acidic one to a bare metallic nitride's N or a metal's adsorbed O (whose hop to the metal is assumed), stays instead unless it's over 0.2 eV uphill in free energy, with that H adsorbed or gone as H₂ at 0.1 Pa, and always where we lack the H's energy. The layer is then taken to be complete, unless heat removes one of its molecules, or takes one over the top of a scission on a metal (other than a β hydrogen's), within a second, which may only thin it, and the precursor then has no rate. Nor has it where a form that wouldn't last crosses such a top, or loses one of two fragments other than H, sooner than it returns to the gas. Otherwise, where no form stays the surface is taken to be clean, though a few molecules may still break there, and where only another form does, whose layer wasn't calculated, the precursor has no rate. A layer is full by our own cut-off on what a further molecule gains, and a missing molecule's site is as it was before the inhibitor came. Further bonds, cross-links and reactions of a molecule's leftover ligands are left out, and only a few sorts of loss were searched. A form that has given off a by-product is assumed not to return, though on a hydroxylated oxide it might, by taking a neighbouring OH's proton.", "the_inhibitor's_fate": {"TiN(100)": {"r²SCAN+rVV10": ["stays", "stays", "stays"], "rev-vdW-DF2": ["stays", "stays", "stays"], "optB88-vdW": ["stays", "stays", "stays"]}, "SiO₂": {"r²SCAN+rVV10": ["reacts too slowly to stay", "reacts too slowly to stay", "reacts too slowly to stay"], "rev-vdW-DF2": ["reacts too slowly to stay", "reacts too slowly to stay", "reacts too slowly to stay"], "optB88-vdW": ["reacts too slowly to stay", "reacts too slowly to stay", "reacts too slowly to stay"], "HSE06-D3(BJ)": ["reacts too slowly to stay", "reacts too slowly to stay", "reacts too slowly to stay"], "ωB97M-V": ["reacts too slowly to stay", "reacts too slowly to stay", "reacts too slowly to stay"]}}, "log10_of_the_precursor's_uptake_on_TiN(100)_over_that_on_SiO₂": {"without the inhibitor": {"r²SCAN+rVV10": [7.6, "6.8 to 8.0", "3.2 to 9.5"], "rev-vdW-DF2": ["5.3 to 7.1", "2.6 to 7.3", "0.3 to 8.0"], "optB88-vdW": [4.2, "1.8 to 5.7", "-0.4 to 6.8"], "spread": [3.4, 5.0, 3.6]}}, "at_250_C": {"the inhibitor": "By r²SCAN+rVV10, on TiN(100) the inhibitor stays, and on SiO₂ it reacts too slowly to stay. On TiN(100) the layer's form lasts only if the H that it loses is carried off. On SiO₂ the inhibitor would react in about 10^2.5 s, so a longer dose or a slightly lower barrier would leave some of it.", "without the inhibitor": "By r²SCAN+rVV10, on TiN(100) the precursor is taken up by reacting (Ru(tmm)(CO)₃ → Ru(tmm)(CO)₂* + CO*), at about 10^3 s⁻¹, or at about 10^4 s⁻¹ if the product of another path (Ru(tmm)(CO)₃ → RuC₇H₆O₃*, with new covalent bonds), which can fall back, is used up at once. On SiO₂ the precursor is taken up by reacting (O–H* + Ru(tmm)(CO)₃ → O–Ru(CO)₃(tmm·H)*), at about 10^-4 s⁻¹. Its calculated uptake is at least tenfold faster on TiN(100) by all 3 methods."}}, "run_times": {"about": "Measured hours of all the calculations that this pair draws on, most of which other records share. A card is a GPU.", "programs": ["dft", "dft", "PET-MAD-S 1.6.0", "dft-python", "simple-dftd3 1.7"], "r²SCAN+rVV10": {"core_hours": 2315.08}, "rev-vdW-DF2": {"core_hours": 202.72}, "optB88-vdW": {"core_hours": 264.57}, "HSE06-D3(BJ)": {"core_hours": 1.59, "card_hours": 0.15}, "ωB97M-V": {"core_hours": 5.57, "card_hours": 0.31}, "searches, and other runs": {"core_hours": 1050.84, "card_hours": 0.28}}}